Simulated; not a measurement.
{"formula": "MnCoRh4Ga2", "space_group": "P4/mmm", "property": "electric field gradients and quadrupole couplings", "method": {"name": "r²SCAN", "program": "dft", "known_error": "These runs use the DFT code's usual PAW data, as the ground state did."}, "notes": ["The gradients are for atoms at rest. Vzz is the tensor's principal value of largest size. A coupling is the size of eQVzz/h, for the isotope's tabulated quadrupole moment Q (Stone, IAEA, INDC(NDS)-0833, 2021). A site's number counts its element's sites in the structure's order.", "The gradients are those of the magnetic state, whose order, uneven filling of the orbitals or slight distortion can give a site a gradient or an asymmetry that the structure's symmetry forbids. Where it makes a site's atoms differ, the largest is given. An NQR line leaves out the hyperfine field of that order, which would split it.", "The remaining notes are on the crystal's structure and ground state.", "r²SCAN puts the magnetic metals Cr, Fe and Co too low in energy beside many of their compounds, so one that has been made can seem unstable, most of all where that element is among its competing phases.", "r²SCAN can give a metal moments that are too large, or that the real one lacks, and can choose the wrong order."], "caution": "Some of these results are doubtful; see the notes after them.", "values": {"sites": {"Mn": {"Vzz_1e21_V_per_m2": -0.39, "asymmetry": 0.0, "isotope": "55Mn", "quadrupole_coupling_size_MHz": 3.13, "highest_NQR_line_MHz": 0.938}, "Co": {"Vzz_1e21_V_per_m2": -15.2, "asymmetry": 0.0, "isotope": "59Co", "quadrupole_coupling_size_MHz": 155, "highest_NQR_line_MHz": 33.2}, "Rh": {"Vzz_1e21_V_per_m2": -0.48, "asymmetry": 0.23}, "Ga1": {"Vzz_1e21_V_per_m2": -0.77, "asymmetry": 0.0, "Vzz_axis": "along c", "isotope": "69Ga", "quadrupole_coupling_size_MHz": 3.18, "highest_NQR_line_MHz": 1.59}, "Ga2": {"Vzz_1e21_V_per_m2": 0.47, "asymmetry": 0.0, "Vzz_axis": "along c", "isotope": "69Ga", "quadrupole_coupling_size_MHz": 1.94, "highest_NQR_line_MHz": 0.972}}}, "structure": {"cell": {"a": 4.241, "c": 5.969}, "sites": [["Mn", "1a", 0, 0, 0], ["Co", "1d", 0.5, 0.5, 0.5], ["Rh", "4i", 0, 0.5, 0.255], ["Ga", "1b", 0, 0, 0.5], ["Ga", "1c", 0.5, 0.5, 0]], "relaxed_in": "r²SCAN", "starting_structure": "a calculated one from the Open Quantum Materials Database"}, "ground_state": {"method": "r²SCAN", "program": "dft", "energy_above_hull_meV_per_atom": 10, "magnetic_order": "ferromagnetic"}, "notes_on_the_results": {"notes": ["At Mn, Co and Rh, a coarser mesh of k-points may change the gradient by up to a quarter, or by 0.04 × 10²¹ V/m² where it is small."]}, "run_times": {"this_property": ["r²SCAN single point with electric field gradients, 3 runs (8 atoms, 3,528 k-points, spin-polarised): 28 to 93 s each on 16 vCPUs (Intel Xeon), summing to 2.7 min.", "r²SCAN search for the lowest filling of the orbitals with electric field gradients (8 atoms, 3,528 k-points, spin-polarised): 2.3 min on 16 vCPUs (Intel Xeon).", "r²SCAN single point with electric field gradients on a coarser k-mesh as a check, 3 runs (8 atoms, 1,694 k-points, spin-polarised): 74 to 96 s each on 4 vCPUs (Intel Xeon), summing to 4.2 min.", "r²SCAN search for the lowest filling of the orbitals with electric field gradients on a coarser k-mesh as a check (8 atoms, 1,694 k-points, spin-polarised): 4.2 min on 4 vCPUs (Intel Xeon).", "Together these used 1.9 vCPU-hours."]}}